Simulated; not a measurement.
{"formula": "Na3Ga(HPO4)(PO4)(OH)", "space_group": "C2/m", "property": "Seebeck coefficient against doping and temperature", "of": {"carriers": "holes"}, "method": {"name": "Boltzmann equation at a constant relaxation time, on HSE06's bands with spin–orbit coupling, as our own script fitted them to its levels and r²SCAN's", "program": "The DFT code and BoltzTraP2 26.3.1", "known_error": "In our only tests with gaps over 1 eV in r²SCAN, on three oxides and TiCoSb, whose gaps reach 2.2 eV, it fell short of all 14 measured coefficients, typically by a third."}, "notes": ["BoltzTraP2 interpolated the bands from 93 k-points that symmetry leaves distinct, and misses further points near the edges by about 1 meV.", "Each mass is that of one parabolic band with as many holes and the same conductivity or Seebeck coefficient.", "The values without an axis are for grains of all orientations side by side. In so low a symmetry the axes are the conductivity's principal ones, which are found anew at each doping and temperature.", "While one sign of carrier conducts, the coefficient depends on how the relaxation time changes with energy, and not on its length. The second set of values has scattering in proportion to the density of states, which in doped crystals missed measurements by more, nearly always falling short, and sometimes had the wrong sign.", "Doping only moves the Fermi level in the static crystal's bands, which is crude at 10²¹ per cm³. Phonon drag and polarons are left out, and whether the crystal can be so doped or so heated isn't calculated.", "The remaining notes are on the crystal's structure and ground state.", "The gap in r²SCAN is typically 20 to 30% too narrow, by our tests."], "caution": "Some of these results are doubtful; see the notes after them.", "values": {"net_doping_per_cm3": [1e+18, 1e+19, 1e+20, 1e+21], "seebeck_coefficient_microvolt_per_K": {"300 K": [739, 541, 341, 129], "600 K": [770, 572, 373, 171], "900 K": [814, 616, 418, 223]}, "seebeck_coefficient_with_scattering_by_density_of_states_microvolt_per_K": {"300 K": [741, 542, 343, 138], "600 K": [799, 600, 402, 207], "900 K": [842, 644, 446, 251]}, "seebeck_coefficient_by_axis_microvolt_per_K": {"best conducting": {"300 K": [743, 544, 345, 133], "600 K": [772, 573, 374, 172], "900 K": [814, 616, 418, 223]}, "second": {"300 K": [732, 533, 334, 122], "600 K": [748, 549, 350, 144], "900 K": [808, 610, 414, 242]}, "third": {"300 K": [742, 544, 344, 132], "600 K": [806, 607, 409, 213], "900 K": [821, 622, 422, 195]}}, "conductivity_over_relaxation_time_1e18_per_ohm_m_s": {"300 K": [0.00077, 0.0077, 0.076, 0.64], "600 K": [0.00045, 0.0045, 0.044, 0.39], "900 K": [0.00036, 0.0036, 0.035, 0.33]}, "conductivity_over_relaxation_time_by_axis_1e18_per_ohm_m_s": {"best conducting": {"300 K": [0.0012, 0.012, 0.12, 1.0], "600 K": [0.00071, 0.0071, 0.07, 0.61], "900 K": [0.00056, 0.0056, 0.056, 0.51]}, "second": {"300 K": [0.00077, 0.0077, 0.076, 0.62], "600 K": [0.00041, 0.0041, 0.04, 0.34], "900 K": [0.00029, 0.0029, 0.029, 0.27]}, "third": {"300 K": [0.00035, 0.0035, 0.035, 0.29], "600 K": [0.00023, 0.0023, 0.023, 0.21], "900 K": [0.00022, 0.0022, 0.021, 0.19]}}, "fermi_level_below_the_valence_band_top_eV": {"300 K": [-0.19, -0.13, -0.07, -0.01], "600 K": [-0.41, -0.29, -0.17, -0.04], "900 K": [-0.64, -0.46, -0.28, -0.09]}, "conductivity_mass_in_electron_masses": {"300 K": [37, 37, 37, 44], "600 K": [63, 63, 63, 73], "900 K": [79, 79, 80, 86]}, "seebeck_mass_in_electron_masses": {"300 K": [6.7, 6.7, 6.5, 5.0], "600 K": [4.3, 4.3, 4.2, 3.7], "900 K": [4.0, 4.0, 4.0, 3.9]}, "highest_power_factor_over_relaxation_time_1e10_W_per_m_K2_s": {"300 K": 1.4, "600 K": 1.2, "900 K": 1.6}, "doping_at_that_power_factor_per_cm3": {"300 K": 5e+20, "600 K": 7e+20, "900 K": 1e+21}, "seebeck_coefficient_at_that_power_factor_microvolt_per_K": {"300 K": 204, "600 K": 198, "900 K": 223}, "gap_of_these_bands_eV": 6.09}, "structure": {"cell": {"a": 15.384, "b": 7.151, "c": 7.031, "beta": 96.48}, "sites": [["Na", "4e", 0.25, 0.25, 0], ["Na", "4h", 0, 0.2358, 0.5], ["Na", "4i", 0.3873, 0, 0.789], ["Ga", "4f", 0.25, 0.25, 0.5], ["H", "4i", 0.0588, 0, 0.893], ["H", "4i", 0.189, 0, 0.6827], ["P", "4i", 0.1188, 0, 0.2015], ["P", "4i", 0.3799, 0, 0.2743], ["O", "4i", 0.0269, 0, 0.2605], ["O", "4i", 0.117, 0, 0.974], ["O", "4i", 0.2411, 0, 0.6179], ["O", "4i", 0.3332, 0, 0.072], ["O", "4i", 0.4786, 0, 0.2829], ["O", "8j", 0.147, 0.3227, 0.6148], ["O", "8j", 0.17, 0.178, 0.2648]], "relaxed_in": "r²SCAN", "starting_structure": "a calculated one from the Materials Project"}, "ground_state": {"method": "r²SCAN", "program": "dft", "energy_above_hull_meV_per_atom": 0, "magnetic_order": "none"}, "notes_on_the_results": {"notes": ["The holes are so heavy that they may hop rather than move in bands, which the calculation assumes.", "The bands are r²SCAN's, corrected by a fit to HSE06's own levels at 36 k-points. Near the edges the fit misses a point that is left out of it by about 1 meV, on average.", "The bands have a gap of 6.09 eV, against a gap of 4.92 eV in r²SCAN with spin–orbit coupling.", "Within 0.3 eV of their top, the valence bands have maxima at the zone-boundary point k = (0.5, 0.5, 0) (one valley), at the zone-boundary point k = (1, 0, −0.5) (one valley, 0.17 eV lower) and at the zone-boundary point k = (1, 0, 0) (one valley, 0.29 eV lower). Here k is in the reciprocal axes of the conventional cell. Valleys with a barrier of under 15 meV between them count as one.", "The highest power factor is sought among the dopings of 10¹⁷ to 10²¹ per cm³ that give the coefficient the carriers' own sign, and leave the Fermi level within 0.5 eV of the gap. At 900 K it is still rising at one of those limits."]}, "run_times": {"this_property": ["r²SCAN+SOC single point with band energies, 5 runs (34 atoms, 36 k-points): from 22 s (bands at 41 k-points) to 60 s (bands at 37 k-points) on 16 vCPUs, summing to 3.5 min.", "Gaussian-process model of a hybrid's correction to the bands, 3 runs: 1 s each on 4 vCPUs (AMD EPYC), summing to 3 s.", "HSE06+SOC single point with band energies, 5 runs (34 atoms, 15 k-points, bands at 6 k-points, light settings): 2.1 to 3.1 min each on 32 vCPUs (Intel Xeon), summing to 12 min.", "BoltzTraP2, band interpolation and Boltzmann transport (34 atoms, 10 bands, 93 irreducible k-points): 5 s on 4 vCPUs (AMD EPYC).", "BoltzTraP2, band interpolation and search for valleys (34 atoms, 10 bands, 93 irreducible k-points): 2 s on 4 vCPUs (AMD EPYC).", "Together these used 7.4 vCPU-hours."]}}